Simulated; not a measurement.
{"formula": "Hf2MnPd9", "space_group": "P4/mmm", "property": "magnetic moments under pressure", "method": {"name": "r²SCAN, from cells of slightly less and more volume with the shape and atoms relaxed, at 0 K", "program": "dft", "known_error": "In our tests of r²SCAN on three strongly magnetic metals, the net moment's fall with pressure was within 12% of the measured one in two of them, but three times too small in YFe₂, and in 29 crystals whose d ln m/d ln V was 1 or more, another meta-GGA found no magnetic order in half, and typically differed by a factor of two in the rest."}, "notes": ["The values leave out spin–orbit coupling.", "The remaining notes are on the crystal's structure and ground state.", "r²SCAN can give a metal moments that are too large, or that the real one lacks, and can choose the wrong order."], "structure": {"cell": {"a": 3.961, "c": 11.862}, "sites": [["Hf", "2g", 0, 0, 0.3276], ["Mn", "1a", 0, 0, 0], ["Pd", "1c", 0.5, 0.5, 0], ["Pd", "2e", 0, 0.5, 0.5], ["Pd", "2h", 0.5, 0.5, 0.3337], ["Pd", "4i", 0, 0.5, 0.166]], "relaxed_in": "r²SCAN", "starting_structure": "a calculated one from the Alexandria database"}, "values": {"log_moment_slope_with_log_volume": 0.16, "hydrostatic_bulk_modulus_GPa": 179}, "ground_state": {"method": "r²SCAN", "program": "dft", "energy_above_hull_meV_per_atom": 0, "magnetic_order": "ferromagnetic"}, "notes_on_the_results": {"notes": ["With 2% less and more volume (steps of 0.02 in ln V), and the shape and atoms relaxed, in the same magnetic order, the pressure changes by +3.76 and −3.39 GPa, which is a bulk modulus of 179 GPa. Each 1% of volume changes a by 0.32% and c by 0.35%.", "The integral of the spin density's size, which is 0.42 μB per atom, changes by −0.32% when squeezed and by +0.32% when stretched, so d ln m/d ln V is 0.16. The net moment changes by −0.014 and +0.015 μB per formula unit."]}, "run_times": {"this_property": ["r²SCAN relaxation in a fixed cell, 5 runs (12 atoms, 486 k-points, spin-polarised): from 38 s (3 steps) to 64 s (2 steps) on 16 vCPUs (Intel Xeon), summing to 4.3 min."]}}